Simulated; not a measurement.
{"formula": "BaPd2S4", "space_group": "P2_1/m", "property": "point defect", "of": {"defect": "Br on S's site", "site": ["S", "2e", 0.7964, 0.25, 0.5094]}, "method": {"name": "DD-RSH-CAM supercell at one k-point, with the atoms held where r²SCAN left them after a search in PBEsol, and corrected for its size", "program": "VASP 6.6.1, with our DFT code for the band gap and the permittivities, and pydefect 0.10.1 for the correction", "known_error": "Seventeen donors' levels were 0.19 eV from measured ones on average, but the six deeper than 0.1 eV were 0.4 off and the worst 1.7."}, "notes": ["VASP then ran DD-RSH-CAM on three of the defect's structures and on the perfect cell, with the atoms held. Those are the states that were stable in r²SCAN or might become so, and the hybrid hasn't tested any other charge. The valence-band top is the perfect cell's highest level, moved by r²SCAN's step from its k-point to the true top, and the gap of 2.0 eV is DD-RSH-CAM's by our DFT code. DD-RSH-CAM's share of exact exchange falls from 100% at short range to 11% at long range, which is the inverse of the crystal's electronic permittivity, and is half way between at 0.4 Å. Where a band edge is made of d levels whose shell isn't full, DD-RSH-CAM's gap can be far too wide: by 1 to 3 eV in the monoxides from MnO to NiO (Liu et al., 2020, J. Phys.: Condens. Matter 32, 015502). In our tests it is 0.7 eV too wide in TiO₂, whose shell is empty, and in LiCoO₂, whose cobalt has no moment, it is 6.5 eV where HSE06 gives 4.2.", "Only the nearest neighbours are listed, so longer bonds may be left out."], "structure": {"cell": {"a": 6.753, "b": 6.82, "c": 7.269, "beta": 110.05}, "sites": [["Ba", "2e", 0.285, 0.25, 0.4945], ["Pd", "2a", 0, 0, 0], ["Pd", "2e", 0.517, 0.25, 0.0109], ["S", "2e", 0.0263, 0.25, 0.7876], ["S", "2e", 0.7964, 0.25, 0.5094], ["S", "4f", 0.3675, 0.0046, 0.1443]], "relaxed_in": "r²SCAN", "starting_structure": "a calculated one from the Materials Project"}, "values": {"host_band_gap_eV": 2.05, "stable_charges": [1, 0, -1], "transition_levels": [{"charges": "+1/0", "above_valence_band_eV": 0.76, "below_conduction_band_eV": 1.29}, {"charges": "0/-1", "above_valence_band_eV": 1.45, "below_conduction_band_eV": 0.6}]}, "ground_state": {"method": "r²SCAN", "program": "our DFT code", "energy_above_hull_meV_per_atom": 0, "magnetic_order": "none"}, "notes_on_the_results": {"notes": ["Charges from +1 to −1 were calculated, in a supercell of 56 atoms whose images lie 10.5 Å apart. There, at one mean-value k-point, away from Γ, VASP relaxed 13 defect structures with PBEsol, and then, with r²SCAN, the best at each charge that the defect held. A relaxation stops, often at its first step in the second functional, once it is predicted to gain under 4 meV more in the first or 8 meV in the second, and that gain is counted. One that runs out of steps may have up to 50 meV left. The size correction (after Kumagai and Oba) uses a static permittivity of 12.5 to 15.5 by axis. Of three sites it is on the one that is lowest at a charge of +1, by 0.65 and 1.07 eV in PBEsol. Its other charges were started only there, and on another site its levels may differ.", "As the Fermi level rises through the gap, the defect's charge goes from +1 to 0, then −1. (+1/0) lies 0.76 eV above the valence-band top and 1.29 eV below the conduction-band bottom. (0/−1) lies 1.45 eV above the valence-band top and 0.60 eV below the conduction-band bottom.", "Counting from the valence-band top, the study from r²SCAN's energies, in HSE06's gap of 1.8 eV, has (+1/0) at 0.86 eV; (0/−1) at 1.37 eV. That puts (+1/0) 0.92 eV and (0/−1) 0.41 eV below HSE06's conduction-band bottom.", "At a charge of +1, it has 1 S at 2.65 Å and 1 Pd at 3.09 Å, where S had 1 S at 2.09 Å, and lies 0.4 Å off the site. At a charge of 0, with one unpaired electron and 57% of the atoms' spin on one S, it has 1 Pd at 2.95 Å, 3 S at 2.95 to 3.38 Å and 3 Ba at 3.27 to 3.54 Å, where S had 1 S at 2.09 Å and 3 Ba at 3.34 to 3.45 Å, and lies 0.7 Å off the site. At a charge of −1, it has 1 Pd at 2.83 Å, 3 S at 3.06 to 3.37 Å and 1 Ba at 3.15 Å, where S had 1 S at 2.09 Å and 1 Ba at 3.34 Å, and lies 1.0 Å off the site.", "The remaining notes are on the crystal's structure and ground state.", "At its size, the gap in r²SCAN is typically 20 to 40% too narrow, by our tests, and can be under half the real one."]}, "run_times": {"this_property": ["Our DFT code, r²SCAN DFPT permittivity and Born charges with their ground state (14 atoms, 72 k-points, further k-points of its own for the field's response): 42 s on 16 vCPUs (AMD EPYC).", "Our DFT code, RPA@r²SCAN dielectric matrix at one q-point with its ground state (14 atoms, 2 k-points, 1,312 empty bands, 150 eV screening cutoff): 28 s on 16 vCPUs (AMD EPYC).", "Our DFT code, DD-RSH-CAM single point (14 atoms, 48 k-points): 4.1 min on 16 vCPUs (AMD EPYC).", "Our DFT code, DD-RSH-CAM's screened stand-in single point with band energies (14 atoms, 48 k-points, bands at 3 k-points): 4.8 min on 16 vCPUs (AMD EPYC).", "Our DFT code, r²SCAN single point (14 atoms, 36 k-points): 8 s on 4 vCPUs (AMD EPYC).", "Our DFT code, HSE06 single point with band energies (14 atoms, 48 k-points, bands at 3 k-points): 3.5 min on 16 vCPUs (AMD EPYC).", "Our DFT code, r²SCAN single point with band energies (14 atoms, 72 k-points, bands at 4 k-points): 13 s on 4 vCPUs (AMD EPYC).", "Our DFT code, r²SCAN DFPT Γ-point phonons, permittivity and Born charges with their ground state (14 atoms, 72 k-points, further k-points of its own for the field's response): 58 s on 16 vCPUs (AMD EPYC).", "pydefect, finite-size charge corrections, 14 runs: 2 to 3 s each on 4 vCPUs (AMD EPYC), summing to 29 s.", "Its runs, timed or not, include those on the perfect crystal, and the semilocal search for the defect's structures."]}}